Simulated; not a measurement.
{"formula": "Ba3SrCo4O12", "space_group": "Pmm2", "property": "lattice thermal conductivity", "of": {"temperature_K": 300}, "method": {"name": "harmonic phonons by finite displacements in r²SCAN+U", "program": "Our DFT code for the forces and phonopy 4.13 for the interpolation, with our own scripts for the force constants and sums", "known_error": "In our tests of r²SCAN, 11 of 136 crystals with a measured structure had an imaginary mode, and in 7 crystals whose lowest mode was at 20i to 73i cm⁻¹, VASP's lay within 9 cm⁻¹ of it."}, "notes": ["Its magnetic state has less symmetry than its space group, as has any distortion that comes with it, which can split modes, and where it makes two kinds of one named point, the softer is listed.", "The remaining notes are on the crystal's structure and ground state.", "In our tests on oxides, the gap in r²SCAN with a U missed measured ones by 0.5 eV on average, and was about as often too wide as too narrow.", "r²SCAN+U can choose the wrong magnetic order, or give one to a crystal that really has none."], "caution": "The crystal's structure or ground state is in some doubt; see the notes after the results.", "values": {"conductivity_W_per_m_K": null}, "structure": {"cell": {"a": 4.749, "b": 5.611, "c": 9.705}, "sites": [["Ba", "1a", 0, 0, 0], ["Ba", "1b", 0, 0.5, 0.4976], ["Ba", "1c", 0.5, 0, 0.6665], ["Sr", "1d", 0.5, 0.5, 0.1645], ["Co", "2e", 0.2498, 0, 0.329], ["Co", "2f", 0.2498, 0.5, 0.8365], ["O", "1a", 0, 0, 0.4804], ["O", "1b", 0, 0.5, 0.9872], ["O", "1c", 0.5, 0, 0.1788], ["O", "1d", 0.5, 0.5, 0.6859], ["O", "2g", 0, 0.2236, 0.2552], ["O", "2g", 0, 0.2785, 0.7605], ["O", "2h", 0.5, 0.2249, 0.4013], ["O", "2h", 0.5, 0.28, 0.9133]], "relaxed_in": "r²SCAN+U (U = 2.3 eV on Co)", "starting_structure": "a calculated one from the Materials Project"}, "ground_state": {"method": "r²SCAN+U", "program": "our DFT code", "energy_above_hull_meV_per_atom": 11, "magnetic_order": "antiferromagnetic", "kind_of_order_is_decided_in_this_method": false}, "notes_on_the_results": {"notes": ["No conductivity was calculated, since the Boltzmann equation needs every phonon to be real.", "There are imaginary modes at 4 of the 8 wavevectors that were calculated. The lowest calculated mode is 198i cm⁻¹ at Γ. It has 100% of its kinetic energy on O, and moves the atoms mostly along a. O moves furthest. So the crystal would distort at 0 K, unless zero-point motion prevents it. Heat can make such a structure stable, which harmonic phonons can't show.", "The remaining notes are on the crystal's structure and ground state.", "The magnetic order is undecided, since the lowest states are too close to rank with confidence.", "The gap depends on the order: in r²SCAN+U and on the same k-points, another state, with a net moment of 4.0 μB per formula unit, has a gap that is 0.10 eV narrower."]}, "run_times": {"this_property": ["Our DFT code, r²SCAN+U single point, 311 runs (spin-polarised): from 42 s (40 atoms, 64 k-points) to 18 min (80 atoms, 32 k-points) on 16 vCPUs, summing to 20 h.", "Our DFT code, PBEsol+U single point, 2 runs (40 atoms, 16 k-points, spin-polarised): 32 to 45 s each on 4 vCPUs (AMD EPYC).", "Our DFT code, PBEsol+U single point, 2 runs (40 atoms, spin-polarised): 69 s (84 k-points) and 78 s (96 k-points) on 16 vCPUs (AMD EPYC).", "Our DFT code, PBEsol+U search for the lowest filling of the orbitals (40 atoms, 6 k-points, spin-polarised, light settings): 18 min on 4 vCPUs (AMD EPYC).", "Our DFT code, PBEsol+U relaxation (40 atoms, 40 k-points, spin-polarised, 7 steps): 65 s on 16 vCPUs (AMD EPYC).", "Our DFT code, PBEsol+U single point with band energies, 2 runs (40 atoms, 84 k-points, spin-polarised): 91 s (bands at 29 k-points) and 2.8 min (bands at 95 k-points) on 16 vCPUs (AMD EPYC).", "Our DFT code, PBEsol+U DFPT permittivity and Born charges with their ground state (40 atoms, 84 k-points, 336-point k-mesh for the field's response in a reduced basis, spin-polarised): 29 min on 32 vCPUs (Intel Xeon).", "phonopy, phonon spectrum and thermal properties from given force constants (20 atoms): 6 s on 4 vCPUs (AMD EPYC).", "phonopy, phonon density of states from given force constants (20 atoms): 3 s on 4 vCPUs (AMD EPYC).", "Together these used 334 vCPU-hours."]}}